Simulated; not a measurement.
{"formula": "Y3Mg2Ir2PtZn", "space_group": "Amm2", "property": "surface energy and work function", "of": {"face": "(0 1 1)", "terminations": ["Zn, with Ir at 0.50 Å beneath it as cut", "YMgPt, with Mg at 1.57 Å beneath it as cut"]}, "method": {"name": "r²SCAN on a slab", "program": "dft", "known_error": "In our r²SCAN tests, work functions were 0.2 eV too low on average and up to 0.7 (37 faces of 16 crystals), and five elements' mean surface energies within 21% of measurement; compounds' are untested."}, "notes": ["The surface stress is rough: in our test on one face of a metal, it went from 0.8 to 1.9 N/m with the mesh and the thickness.", "The cut breaks 6.9 Mg–Zn (3.13 Å), 6.9 Pt–Zn (2.68 Å), 6.9 Y–Ir (2.93 Å), 6.9 Y–Mg (3.28 Å), 6.9 Y–Zn (3.23 Å), 3.5 Mg–Ir (2.80 Å), 3.5 Y–Pt (2.93 Å) and 3.5 Y–Y (3.67 Å) bonds per nm², for the two new faces together.", "The slab's two sides differ, so its energy and stress are their means, and any pair of numbers is in the order of the terminations.", "The slab is bare and stoichiometric. A learned potential (PET-OMat) chose its cut and starting positions, from which r²SCAN relaxed it, with its middle held. A reconstruction may have been missed, and no other thickness was tried.", "The values leave out spin–orbit coupling."], "structure": {"cell": {"a": 3.971, "b": 12.562, "c": 7.253}, "sites": [["Y", "2a", 0, 0, 0], ["Y", "4d", 0, 0.2017, 0.3671], ["Mg", "4e", 0.5, 0.1221, 0.7003], ["Ir", "4e", 0.5, 0.1667, 0.0763], ["Pt", "2a", 0, 0, 0.5708], ["Zn", "2b", 0.5, 0, 0.3234]], "relaxed_in": "r²SCAN", "starting_structure": "a calculated one from the Open Quantum Materials Database", "slab": {"atoms": 18, "thickness_A": 12.6, "surface_cell": {"a": 3.97, "b": 7.25, "gamma": 90.0}}}, "values": {"mean_surface_energy_J_per_m2": 1.32, "work_function_eV": [3.96, 3.42], "mean_tensile_surface_stress_averaged_over_directions_N_per_m": 0.6, "outer_atoms_move_out_from_slab_middle_A": [{"Zn": -0.14}, {"Mg": 0.16, "Pt": -0.22, "Y": -0.19}]}, "ground_state": {"method": "r²SCAN", "program": "dft", "energy_above_hull_meV_per_atom": 4, "magnetic_order": "none"}, "notes_on_the_results": {"notes": ["Another cut of this face gives 1.3 J/m², as the mean of its two sides."]}, "run_times": {"this_property": ["The learned potential PET-OMat, first guess at the structure, which DFT may not use (9 atoms): 11 s on 4 vCPUs (AMD EPYC).", "The learned potential PET-OMat, screening and relaxations of candidate slabs, 4 runs (at most 112 atoms): from 53 s (1 face) to 4.0 min (12 faces) on 16 vCPUs (AMD EPYC), summing to 6.9 min.", "r²SCAN relaxation in a fixed cell, 5 runs (cell with vacuum): from 37 s (18 atoms, 50 k-points, 5 steps) to 2.1 min (54 atoms, 15 k-points, 6 steps) on 16 vCPUs (Intel Xeon), summing to 5.7 min.", "r²SCAN single point, 9 runs: from 28 s (18 atoms, 112 k-points, cell with vacuum) to 2.6 min (54 atoms, 35 k-points, cell with vacuum) on 16 vCPUs, summing to 11 min.", "Together these used 6.4 vCPU-hours.", "These runs were for 5 cuts of its faces together."]}}